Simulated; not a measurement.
{"formula": "MnZn4", "space_group": "C2/m", "property": "electric field gradients and quadrupole couplings", "method": {"name": "r²SCAN", "program": "dft", "known_error": "In our tests on 74 crystals, none a known magnet or with a U, 83 quadrupole couplings lay typically 10% from the measured ones, but small ones can be far off, and in four salts with nearly degenerate d orbitals Fe's Mössbauer splittings were mostly 1.6 to 3 times too large."}, "notes": ["The gradients are for atoms at rest. Vzz is the tensor's principal value of largest size. A coupling is the size of eQVzz/h, for the isotope's tabulated quadrupole moment Q (Stone, IAEA, INDC(NDS)-0833, 2021). A site's number counts its element's sites in the structure's order.", "The gradients are those of the magnetic state, whose order, uneven filling of the orbitals or slight distortion can give a site a gradient or an asymmetry that the structure's symmetry forbids. Where it makes a site's atoms differ, the largest is given. An NQR line leaves out the hyperfine field of that order, which would split it.", "The remaining notes are on the crystal's structure and ground state.", "r²SCAN can give a metal moments that are too large, or that the real one lacks, and can choose the wrong order."], "caution": "Some of these results are doubtful; see the notes after them.", "structure": {"cell": {"a": 8.1, "b": 3.941, "c": 5.862, "beta": 131.09}, "sites": [["Mn", "2a", 0, 0, 0], ["Zn", "4i", 0.2017, 0, 0.6094], ["Zn", "4i", 0.4088, 0, 0.2068]], "relaxed_in": "r²SCAN", "starting_structure": "a calculated one from the Alexandria database"}, "values": {"sites": {"Mn": {"Vzz_1e21_V_per_m2": 1.49, "asymmetry": 0.18, "Vzz_axis": "at 51° to its shortest bond (to Zn)", "isotope": "55Mn", "quadrupole_coupling_size_MHz": 11.9, "highest_NQR_line_MHz": 3.53}, "Zn1": {"Vzz_1e21_V_per_m2": 2.31, "asymmetry": 0.76, "isotope": "67Zn", "quadrupole_coupling_size_MHz": 6.81, "highest_NQR_line_MHz": 1.88}, "Zn2": {"Vzz_1e21_V_per_m2": 2.39, "asymmetry": 0.36, "isotope": "67Zn", "quadrupole_coupling_size_MHz": 7.05, "highest_NQR_line_MHz": 2.06}}}, "ground_state": {"method": "r²SCAN", "program": "dft", "energy_above_hull_meV_per_atom": 42, "magnetic_order": "antiferromagnetic"}, "notes_on_the_results": {"notes": ["By Löwdin's projections, Mn's d orbitals hold 5.83 electrons, and dxy + dx²−y² − (dxz + dyz)/2 − dz² is +0.04, with z along the axis of Vzz. These counts move charge from anions to cations, so they compare only between sites with like neighbours, and to about 0.03 electron. A positive imbalance makes Vzz more positive, but uneven p orbitals, which aren't counted, often outweigh it.", "At Zn1 and Zn2, a coarser mesh of k-points may change the gradient by up to a quarter, or by 0.04 × 10²¹ V/m² where it is small.", "The remaining notes are on the crystal's structure and ground state.", "The crystal's relaxation began in space group I4/m with 5 atoms in the primitive cell, and didn't keep that symmetry."]}, "run_times": {"this_property": ["r²SCAN single point with electric field gradients, 2 runs (10 atoms, spin-polarised): 39 s (1,440 k-points) and 78 s (2,904 k-points) on 16 vCPUs (AMD EPYC).", "r²SCAN single point (10 atoms, 648 k-points, spin-polarised): 39 s on 16 vCPUs (AMD EPYC).", "Together these used 42 vCPU-minutes."]}}